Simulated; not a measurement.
{"material": "amorphous SiO₂/largely crystalline HfO₂ with an oxide layer of 75% Mo and 25% Te", "family": "dipole layers between amorphous silica and largely crystalline hafnia", "design": {"dopant": "Te", "codopant": "Mo", "share": 75}, "added_cations_1e14_per_cm2": {"Mo": 5.44, "Te": 1.81}, "method": "Learned potentials made this structure. NEP89 quenched the two films, and PET-MAD relaxed them, and then, with every mass set to 25 u, melted the middle of the stack at 5000 K, held it at 3200 K for 4.5 ps, cooled it to 1400 K in 9 ps and then to 100 K, and relaxed it. r²SCAN at 500 eV (PAW, Γ point, dipole correction) then relaxed it for up to 12 steps, towards 0.12 eV/Å. Atoms tagged 0 stayed where the potentials put them, and those tagged 2 moved as one body. The undoped stacks' and crystalline oxides' values were calculated beforehand in the DFT code, with the same PAW files. A threshold shift is the vacuum step of a blank, which is the same stack with a layer of HfO₂, less this stack's.", "check_against_measurements": "This method missed its check: for six elements, differences between mean shifts were 0.32 V off, where 0.25 was allowed and predicting no change gives 0.44. That supports a large change's direction, and not its size. The other quantities are unchecked. No measured shift was compared for Mo. No measured shift was compared for Te.", "limits": "There is no silicon channel, gate metal or fixed charge, and the layer was put at the interface by hand. The potentials have no explicit long-range electrostatics. PET-MAD's energies favour large dipoles more than r²SCAN's do, so it probably exaggerates differences between layers. The slab's free faces can set its gap. The melt's height is fixed by an assumed volume for each oxide, which the added thickness mostly repeats.", "note": "This is one small glass. Its step scatters from glass to glass by 0.6 to 1.2 V, depending on the layer, so only the mean of many is a prediction. A state's shares are as the DFT code divides it among the atoms, and another division would give other shares.", "zero_of_the_shifts": "The blank only adds HfO₂ to HfO₂, which should shift nothing, yet its vacuum step lies 0.26 ± 0.05 V from that of the stack with no layer, for an unknown cause. So the zero of these shifts is unsure by about that much, and those from the blank were mostly more negative than the measured ones.", "threshold_shift_of_all_cells_V": {"mean": -0.479, "standard_error": 0.072, "cells": 123, "mean_from_the_stack_with_no_layer": -0.195}, "r2SCAN": {"vacuum_step_hafnia_less_silica_eV": -1.558, "slab_gap_eV": 2.513, "highest_filled_state_shares": {"O": 0.95, "Si": 0.0, "Hf": 0.04, "Mo": 0.0, "Te": 0.0}, "lowest_empty_state_shares": {"O": 0.36, "Si": 0.0, "Hf": 0.03, "Mo": 0.61, "Te": 0.0}, "threshold_shift_V": -0.06, "largest_force_left_eV_per_angstrom": 0.106, "dopants": {"Mo": {"effective_coordination_number": 3.99, "oxygen_bond_angstrom": 1.801, "share_of_its_oxygens_on_Si": 0.12, "share_of_its_oxygens_on_Hf": 0.56}, "Te": {"effective_coordination_number": 3.41, "oxygen_bond_angstrom": 1.937, "share_of_its_oxygens_on_Si": 0.43, "share_of_its_oxygens_on_Hf": 0.43}}, "Si_O_Si_bridges": 43, "oxygens_on_one_Si": 10, "O_O_bonds": 0}, "structure_from_the_learned_potentials": {"cell_angstrom": [10.5, 10.5, 31.0], "elements": "O O O O O O Si Si O Si Si O Si Si O O O Si O O O O O Si O Si O O O O O O Si O O Si Si Si O Si O O O O Si O O O Si O O Si Si Si O Si O O O Si O Si O O O Si O O O Si O O O Hf O Hf O O Hf O O O O O Hf Hf O O O O O O Hf O Hf O O O O Hf O O O O O O Hf Hf Hf Hf O O Hf O O O Hf Hf O O O Hf O O O Hf Hf Hf O Hf O O O Hf Hf O O Hf O O O O O Hf O O Mo O O Te Mo O Mo O Mo Mo O O O O O O O O O O O O O O O Te O Mo", "tags": "010010110101110000001111100001100101110110010101000011100010001111111111211221122212122212112112111122211112121122222122212122222121121112112111111111111111111111111111111111", "positions_angstrom": [[6.141, 8.973, 7.558], [7.952, 3.618, 11.027], [9.391, 1.949, 9.318], [10.166, 5.298, 6.512], [1.164, 3.18, 12.909], [6.963, 2.756, 8.67], [8.308, 3.234, 9.485], [8.253, 9.022, 17.537], [1.742, 6.793, 5.74], [4.408, 10.29, 10.684], [8.683, 5.002, 7.118], [8.598, 0.014, 11.296], [8.285, 1.613, 13.901], [2.148, 9.532, 12.733], [5.403, 3.307, 6.713], [3.148, 7.397, 7.917], [1.824, 9.548, 8.241], [3.17, 6.574, 6.512], [3.683, 3.306, 8.69], [4.172, 9.455, 9.307], [6.602, 6.268, 18.074], [7.356, 0.322, 13.46], [1.157, 7.717, 10.009], [3.971, 2.979, 10.237], [5.902, 10.167, 11.293], [0.199, 6.823, 6.262], [8.494, 9.266, 6.834], [4.538, 7.1, 5.784], [6.724, 8.22, 5.263], [4.088, 1.384, 10.519], [9.666, 1.531, 13.049], [7.877, 6.436, 6.897], [0.592, 8.653, 8.828], [3.012, 4.975, 13.281], [10.077, 9.801, 9.311], [9.013, 0.391, 9.787], [0.574, 7.166, 11.399], [7.958, 6.875, 11.667], [7.638, 0.006, 9.072], [7.401, 4.201, 12.482], [5.34, 8.056, 16.336], [3.407, 5.007, 6.764], [8.854, 4.558, 8.692], [2.699, 3.632, 10.98], [5.357, 8.448, 6.201], [7.607, 3.014, 13.506], [4.016, 9.436, 6.543], [1.5, 0.506, 12.728], [8.147, 7.855, 6.052], [7.968, 3.675, 6.433], [6.979, 1.038, 6.725], [7.304, 10.127, 7.546], [0.697, 1.728, 13.436], [5.479, 5.461, 10.233], [5.837, 4.57, 12.901], [4.506, 4.257, 7.679], [0.11, 7.644, 7.664], [5.345, 5.358, 8.593], [9.465, 7.201, 11.181], [3.329, 9.028, 7.992], [9.567, 7.525, 5.284], [6.842, 2.643, 7.061], [6.925, 6.227, 10.55], [7.405, 8.295, 12.276], [3.41, 9.573, 11.756], [7.298, 9.935, 12.09], [5.306, 3.839, 10.592], [10.417, 9.553, 15.186], [4.41, 6.199, 11.204], [1.959, 4.38, 12.183], [1.034, 5.646, 11.738], [1.128, 8.276, 12.486], [10.351, 3.505, 25.735], [9.834, 0.672, 16.569], [6.782, 0.158, 22.046], [10.35, 10.196, 24.21], [5.1, 9.078, 23.923], [1.692, 10.307, 16.969], [3.28, 9.009, 20.244], [5.099, 6.356, 23.724], [5.1, 3.826, 23.914], [6.848, 3.506, 25.733], [3.25, 2.372, 21.802], [8.6, 9.081, 23.917], [1.612, 1.189, 21.57], [6.85, 4.944, 24.204], [10.352, 6.312, 25.675], [10.348, 1.062, 25.687], [8.504, 10.08, 20.397], [1.599, 9.076, 23.918], [6.852, 7.724, 21.88], [4.986, 10.239, 20.163], [1.599, 7.604, 25.307], [10.352, 5.259, 22.021], [2.041, 6.569, 18.249], [8.601, 3.831, 23.921], [3.297, 10.356, 22.076], [6.847, 5.206, 22.07], [1.787, 2.494, 19.789], [4.933, 1.094, 21.66], [5.108, 1.105, 23.726], [8.6, 6.358, 23.721], [3.347, 8.752, 25.737], [8.623, 7.656, 19.878], [10.342, 7.744, 21.778], [7.641, 2.811, 21.314], [3.471, 3.792, 20.322], [1.6, 2.357, 25.312], [8.643, 6.475, 21.59], [5.099, 7.605, 25.31], [10.405, 10.435, 22.044], [6.844, 8.958, 18.369], [10.352, 4.942, 24.204], [3.35, 6.309, 25.679], [1.604, 6.353, 23.721], [10.348, 8.753, 25.734], [3.35, 10.19, 24.209], [8.756, 1.161, 21.562], [6.849, 6.312, 25.678], [6.85, 8.754, 25.736], [8.601, 1.11, 23.726], [1.526, 6.434, 21.582], [1.602, 3.824, 23.917], [1.462, 7.752, 19.869], [3.351, 3.503, 25.734], [3.351, 4.942, 24.204], [8.599, 7.608, 25.306], [5.101, 2.358, 25.308], [3.352, 1.061, 25.678], [5.138, 6.475, 21.628], [1.596, 1.104, 23.729], [7.053, 3.284, 18.653], [2.943, 3.152, 15.608], [6.85, 10.196, 24.211], [6.764, 9.096, 20.421], [1.504, 7.484, 16.405], [3.39, 8.228, 18.326], [8.6, 2.358, 25.312], [3.395, 5.105, 22.058], [10.442, 6.275, 18.402], [6.854, 1.063, 25.686], [9.741, 9.492, 18.16], [3.9, 3.532, 18.262], [10.295, 9.084, 20.235], [0.179, 2.479, 17.423], [1.65, 4.75, 17.215], [6.762, 3.903, 20.178], [5.668, 3.132, 16.263], [8.699, 1.777, 15.432], [10.484, 3.112, 19.592], [4.295, 4.027, 16.55], [2.668, 9.263, 14.296], [1.516, 9.12, 15.745], [5.271, 2.653, 20.479], [5.206, 7.359, 17.859], [8.705, 6.085, 18.126], [8.123, 10.153, 16.436], [3.316, 7.634, 21.698], [5.195, 5.064, 20.123], [3.986, 5.939, 17.601], [10.45, 2.497, 21.549], [9.472, 1.554, 19.457], [2.104, 5.305, 19.892], [4.603, 5.365, 15.229], [8.695, 4.704, 17.173], [8.521, 7.51, 16.943], [8.125, 5.65, 12.744], [1.604, 10.242, 20.118], [5.187, 7.719, 19.937], [8.264, 5.187, 19.904], [0.131, 4.329, 15.066], [4.625, 5.974, 13.314], [0.857, 1.65, 15.074], [1.109, 3.467, 16.114]]}, "structure_after_r2SCAN": {"cell_angstrom": [10.5, 10.5, 31.0], "elements": "O O O O O O Si Si O Si Si O Si Si O O O Si O O O O O Si O Si O O O O O O Si O O Si Si Si O Si O O O O Si O O O Si O O Si Si Si O Si O O O Si O Si O O O Si O O O Si O O O Hf O Hf O O Hf O O O O O Hf Hf O O O O O O Hf O Hf O O O O Hf O O O O O O Hf Hf Hf Hf O O Hf O O O Hf Hf O O O Hf O O O Hf Hf Hf O Hf O O O Hf Hf O O Hf O O O O O Hf O O Mo O O Te Mo O Mo O Mo Mo O O O O O O O O O O O O O O O Te O Mo", "tags": "010010110101110000001111100001100101110110010101000011100010001111111111211221122212122212112112111122211112121122222122212122222121121112112111111111111111111111111111111111", "positions_angstrom": [[6.141, 8.973, 7.558], [7.952, 3.569, 11.042], [9.391, 1.949, 9.318], [10.166, 5.298, 6.512], [1.162, 3.081, 12.884], [6.963, 2.756, 8.67], [8.309, 3.228, 9.487], [8.408, 8.838, 17.634], [1.742, 6.793, 5.74], [4.417, 10.256, 10.696], [8.683, 5.002, 7.118], [8.588, -0.016, 11.292], [8.287, 1.522, 13.911], [2.161, 9.443, 12.749], [5.403, 3.307, 6.713], [3.148, 7.397, 7.917], [1.824, 9.548, 8.241], [3.17, 6.574, 6.512], [3.683, 3.306, 8.69], [4.172, 9.455, 9.307], [6.79, 6.084, 18.201], [7.368, 0.227, 13.482], [1.134, 7.699, 10.009], [3.991, 2.941, 10.226], [5.903, 10.109, 11.311], [0.199, 6.823, 6.262], [8.494, 9.266, 6.834], [4.538, 7.1, 5.784], [6.724, 8.22, 5.263], [4.13, 1.352, 10.511], [9.66, 1.467, 13.054], [7.877, 6.436, 6.897], [0.592, 8.653, 8.828], [2.992, 4.892, 13.271], [10.077, 9.801, 9.311], [9.012, 0.388, 9.79], [0.586, 7.092, 11.392], [7.96, 6.807, 11.692], [7.638, 0.006, 9.072], [7.388, 4.119, 12.508], [5.613, 7.796, 16.382], [3.407, 5.007, 6.764], [8.854, 4.558, 8.692], [2.713, 3.553, 10.983], [5.357, 8.448, 6.201], [7.604, 2.925, 13.53], [4.016, 9.436, 6.543], [1.455, 0.388, 12.724], [8.147, 7.855, 6.052], [7.968, 3.675, 6.433], [6.979, 1.038, 6.725], [7.304, 10.127, 7.546], [0.696, 1.636, 13.433], [5.481, 5.435, 10.238], [5.812, 4.455, 12.928], [4.506, 4.257, 7.679], [0.11, 7.644, 7.664], [5.345, 5.358, 8.593], [9.475, 7.116, 11.224], [3.329, 9.028, 7.992], [9.567, 7.525, 5.284], [6.842, 2.643, 7.061], [6.934, 6.174, 10.562], [7.418, 8.237, 12.276], [3.407, 9.538, 11.756], [7.304, 9.872, 12.091], [5.319, 3.811, 10.584], [10.504, 9.447, 15.302], [4.425, 6.15, 11.242], [1.949, 4.295, 12.168], [1.042, 5.559, 11.687], [1.177, 8.159, 12.502], [10.519, 3.197, 25.789], [9.889, 0.57, 16.578], [6.946, -0.128, 22.109], [10.517, 9.887, 24.264], [5.267, 8.769, 23.976], [1.899, 10.22, 17.006], [3.466, 8.75, 20.342], [5.267, 6.047, 23.777], [5.268, 3.518, 23.967], [7.015, 3.198, 25.786], [3.411, 2.098, 21.839], [8.767, 8.772, 23.971], [1.777, 0.921, 21.634], [7.017, 4.636, 24.257], [10.52, 6.003, 25.729], [10.515, 0.754, 25.74], [8.679, 9.79, 20.484], [1.766, 8.768, 23.972], [7.031, 7.423, 21.97], [5.162, 9.976, 20.244], [1.766, 7.295, 25.361], [10.531, 4.968, 22.055], [2.227, 6.392, 18.277], [8.768, 3.522, 23.975], [3.465, 10.088, 22.133], [7.007, 4.894, 22.108], [1.91, 2.263, 19.858], [5.102, 0.84, 21.71], [5.275, 0.796, 23.78], [8.767, 6.05, 23.774], [3.514, 8.443, 25.791], [8.747, 7.377, 19.934], [10.505, 7.456, 21.792], [7.781, 2.506, 21.335], [3.624, 3.522, 20.34], [1.767, 2.048, 25.365], [8.81, 6.181, 21.639], [5.266, 7.296, 25.364], [10.58, 10.156, 22.094], [6.997, 8.738, 18.466], [10.519, 4.634, 24.258], [3.518, 6.001, 25.733], [1.772, 6.045, 23.775], [10.515, 8.445, 25.788], [3.517, 9.882, 24.263], [8.902, 0.87, 21.634], [7.016, 6.004, 25.732], [7.018, 8.446, 25.789], [8.768, 0.802, 23.78], [1.701, 6.164, 21.624], [1.769, 3.515, 23.971], [1.676, 7.526, 19.932], [3.518, 3.195, 25.788], [3.518, 4.633, 24.258], [8.766, 7.3, 25.359], [5.269, 2.05, 25.362], [3.52, 0.753, 25.732], [5.297, 6.183, 21.689], [1.763, 0.795, 23.782], [7.2, 3.06, 18.675], [3.019, 2.939, 15.622], [7.017, 9.888, 24.264], [6.933, 8.81, 20.52], [1.69, 7.398, 16.489], [3.624, 8.042, 18.382], [8.768, 2.049, 25.366], [3.562, 4.813, 22.096], [10.619, 6.095, 18.474], [7.022, 0.755, 25.74], [9.904, 9.267, 18.244], [3.997, 3.308, 18.268], [10.485, 8.838, 20.277], [0.279, 2.337, 17.445], [1.819, 4.629, 17.196], [6.92, 3.643, 20.216], [5.766, 3.064, 16.239], [8.726, 1.621, 15.445], [10.607, 2.873, 19.718], [4.346, 3.873, 16.56], [2.709, 9.187, 14.3], [1.635, 9.034, 15.81], [5.417, 2.39, 20.505], [5.393, 7.15, 17.916], [8.876, 5.899, 18.196], [8.216, 10.016, 16.587], [3.481, 7.357, 21.791], [5.367, 4.795, 20.154], [4.171, 5.734, 17.667], [10.591, 2.225, 21.631], [9.638, 1.299, 19.522], [2.298, 5.086, 19.915], [4.537, 5.238, 15.24], [8.85, 4.537, 17.216], [8.676, 7.329, 17.023], [8.082, 5.582, 12.773], [1.787, 10.0, 20.177], [5.343, 7.451, 20.044], [8.45, 4.902, 19.959], [0.237, 4.19, 15.093], [4.613, 5.851, 13.34], [0.887, 1.541, 15.064], [1.207, 3.326, 16.147]]}, "run_times": ["melt and quench of 2 cells with the learned potential PET-MAD, 64 runs (174 atoms): 2,649 to 7,517 s each on 4 vCPUs (AMD EPYC, Intel Xeon).", "r²SCAN relaxation, 128 runs (174 atoms): 119 to 996 s each on 16 vCPUs (AMD EPYC, Intel Xeon).", "HSE06 single point, 4 runs (174 atoms): 611 to 1,104 s each on 16 vCPUs (AMD EPYC, Intel Xeon)."]}